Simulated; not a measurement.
{"formula": "YPtSi", "space_group": "P-6m2", "property": "Bader charges", "method": {"name": "r²SCAN, with Bader's analysis of the density", "program": "our DFT code", "known_error": "In our tests on over 100 crystals, our DFT code's and VASP's mean charges of an element differed by 0.01 e in the median, and by about 0.3 e at most, in perchlorates, where our DFT code's match a calculation with all the electrons."}, "notes": ["A Bader charge is not an oxidation state: in a salt it's usually smaller, and in an alloy it also counts how the atoms share the space.", "Our own script averages the atoms' charges, and gives any maximum of the density on a bond between two like atoms of a non-metal or metalloid to those atoms.", "Electrons between the atoms, as in an electride, count as an atom's unless the density has a maximum there.", "The values leave out spin–orbit coupling."], "caution": "The crystal's structure or ground state is in some doubt; see the notes after the results.", "structure": {"cell": {"a": 4.147, "c": 4.016}, "sites": [["Y", "1a", 0, 0, 0], ["Pt", "1d", "1/3", "2/3", 0.5], ["Si", "1f", "2/3", "1/3", 0.5]], "relaxed_in": "r²SCAN", "starting_structure": "a calculated one from the Alexandria database"}, "values": {"mean_charges_e": {"Y": 1.86, "Pt": -2.07, "Si": 0.21}, "mean_basin_volumes_Å3": {"Y": 14.8, "Pt": 27.9, "Si": 17.1}}, "ground_state": {"method": "r²SCAN", "program": "our DFT code", "energy_above_hull_meV_per_atom": 44, "magnetic_order": "none"}, "notes_on_the_results": {"notes": ["The remaining notes are on the crystal's structure and ground state.", "The crystal lies 44 meV per atom above another structure of this formula, one built by analogy with a form of YPdSi, in space group Pmmn.", "Another structure of this formula, one from the Materials Project in space group Pnma, lies 36 meV per atom below the crystal."]}, "run_times": {"this_property": ["Our DFT code, r²SCAN single point with Bader charges (3 atoms, 4,352 k-points): 25 s on 4 vCPUs (Intel Xeon)."]}}